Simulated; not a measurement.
{"material": "amorphous SiO₂/largely crystalline HfO₂ with an oxide layer of 75% Ga and 25% Sc", "family": "dipole layers between amorphous silica and largely crystalline hafnia", "design": {"dopant": "Sc", "codopant": "Ga", "share": 75}, "added_cations_1e14_per_cm2": {"Ga": 5.44, "Sc": 1.81}, "method": "Learned potentials made this structure. NEP89 quenched the two films, and PET-MAD relaxed them, and then, with every mass set to 25 u, melted the middle of the stack at 5000 K, held it at 3200 K for 4.5 ps, cooled it to 1400 K in 9 ps and then to 100 K, and relaxed it. r²SCAN at 500 eV (PAW, Γ point, dipole correction) then relaxed it for up to 12 steps, towards 0.12 eV/Å. Atoms tagged 0 stayed where the potentials put them, and those tagged 2 moved as one body. The undoped stacks' and crystalline oxides' values were calculated beforehand in the DFT code, with the same PAW files. A threshold shift is the vacuum step of a blank, which is the same stack with a layer of HfO₂, less this stack's.", "check_against_measurements": "This method missed its check: for six elements, differences between mean shifts were 0.32 V off, where 0.25 was allowed and predicting no change gives 0.44. That supports a large change's direction, and not its size. The other quantities are unchecked. No measured shift was compared for Ga. Measured with Sc alone, in other stacks: −0.05 V for a whole film of its oxide, with fixed charge taken out (Adachi et al., ECS Transactions 11(4), 157, 2007).", "limits": "There is no silicon channel, gate metal or fixed charge, and the layer was put at the interface by hand. The potentials have no explicit long-range electrostatics. PET-MAD's energies favour large dipoles more than r²SCAN's do, so it probably exaggerates differences between layers. The slab's free faces can set its gap. The melt's height is fixed by an assumed volume for each oxide, which the added thickness mostly repeats.", "note": "This is one small glass. Its step scatters from glass to glass by 0.6 to 1.2 V, depending on the layer, so only the mean of many is a prediction. A state's shares are as the DFT code divides it among the atoms, and another division would give other shares.", "zero_of_the_shifts": "The blank only adds HfO₂ to HfO₂, which should shift nothing, yet its vacuum step lies 0.26 ± 0.05 V from that of the stack with no layer, for an unknown cause. So the zero of these shifts is unsure by about that much, and those from the blank were mostly more negative than the measured ones.", "threshold_shift_of_all_cells_V": {"mean": 0.043, "standard_error": 0.068, "cells": 127, "mean_from_the_stack_with_no_layer": 0.308}, "r2SCAN": {"vacuum_step_hafnia_less_silica_eV": -2.383, "slab_gap_eV": 3.816, "highest_filled_state_shares": {"O": 0.96, "Si": 0.04, "Hf": 0.0, "Ga": 0.0, "Sc": 0.01}, "lowest_empty_state_shares": {"O": 0.4, "Si": 0.0, "Hf": 0.6, "Ga": 0.0, "Sc": 0.0}, "threshold_shift_V": 0.46, "largest_force_left_eV_per_angstrom": 0.091, "dopants": {"Ga": {"effective_coordination_number": 4.27, "oxygen_bond_angstrom": 1.883, "share_of_its_oxygens_on_Si": 0.33, "share_of_its_oxygens_on_Hf": 0.62}, "Sc": {"effective_coordination_number": 4.92, "oxygen_bond_angstrom": 2.055, "share_of_its_oxygens_on_Si": 0.27, "share_of_its_oxygens_on_Hf": 0.64}}, "Si_O_Si_bridges": 41, "oxygens_on_one_Si": 14, "O_O_bonds": 0}, "structure_from_the_learned_potentials": {"cell_angstrom": [10.5, 10.5, 29.0], "elements": "O O O O O Si O Si O O O O Si O Si O Si O Si O O O O Si O Si Si Si O Si O O O Si O Si Si O Si Si O O Si O O Si O Si O O O O O O O Si Si O O O O Si O O O O O O Si O O Si O O O O Hf O Hf Hf Hf Hf O O O O O O O Hf O O O O O O Hf O Hf Hf O O O O O O Hf O O O O Hf O Hf O O O Hf O Hf O O O O Hf O O O O O Hf Hf Hf O O Hf Hf O O Hf O Hf Hf Hf Ga O O Ga O Sc O Ga O O Ga Ga O O O O Ga Sc O O", "tags": "11101000101010011001111111101001000111111101001000110011101000000100001011211122222121222121112122121111212211212121222222112212221211111211211211111111111111111111", "positions_angstrom": [[5.562, 0.327, 10.86], [2.106, 8.035, 10.304], [8.583, 4.87, 14.122], [7.817, 4.798, 8.224], [0.655, 4.296, 12.022], [1.522, 1.25, 6.473], [5.402, 3.393, 7.967], [4.64, 0.647, 6.604], [6.3, 8.417, 11.767], [2.52, 8.545, 5.653], [4.214, 4.415, 10.059], [1.077, 5.396, 6.954], [4.999, 10.221, 9.467], [9.558, 6.74, 8.185], [8.636, 4.002, 7.068], [9.653, 1.101, 9.811], [8.045, 3.53, 14.795], [3.071, 0.876, 6.359], [10.462, 2.067, 8.826], [9.18, 2.877, 15.833], [2.007, 5.504, 10.151], [7.421, 6.701, 9.932], [6.486, 0.068, 13.383], [0.695, 4.579, 10.43], [0.49, 1.369, 12.227], [1.061, 8.299, 11.567], [5.684, 9.879, 12.185], [1.106, 8.886, 6.37], [9.425, 7.476, 16.531], [4.436, 5.568, 5.972], [0.708, 10.421, 5.91], [0.804, 3.119, 9.77], [4.964, 9.688, 5.971], [10.241, 6.297, 6.766], [1.336, 2.779, 5.868], [7.963, 0.708, 13.5], [3.514, 5.675, 10.869], [2.546, 6.581, 16.727], [3.445, 2.66, 14.769], [3.165, 9.083, 13.805], [4.662, 6.818, 10.509], [9.686, 5.14, 10.142], [2.011, 4.146, 6.5], [1.842, 8.775, 12.97], [1.316, 8.785, 7.997], [4.153, 4.334, 8.452], [3.135, 9.782, 15.303], [5.995, 3.208, 6.443], [0.04, 7.7, 5.988], [4.352, 5.691, 7.593], [0.146, 9.536, 11.068], [4.966, 5.684, 19.359], [7.597, 3.036, 6.337], [9.241, 5.176, 6.098], [3.382, 10.032, 9.632], [10.022, 0.5, 11.307], [6.105, 7.613, 10.343], [9.753, 3.099, 7.809], [6.7, 3.698, 15.706], [5.626, 4.54, 5.578], [3.855, 8.33, 7.892], [4.02, 8.399, 6.262], [4.667, 7.1, 5.526], [5.421, 1.825, 5.839], [1.115, 1.322, 8.018], [5.89, 8.843, 9.279], [2.792, 3.655, 7.853], [5.012, 0.698, 8.189], [2.661, 8.774, 8.914], [3.067, 4.83, 5.458], [3.258, 5.66, 12.478], [8.626, 5.834, 9.154], [0.451, 6.962, 18.535], [5.881, 0.052, 19.798], [2.335, 2.022, 23.541], [6.191, 10.215, 16.452], [3.576, 6.827, 18.435], [7.398, 2.183, 18.026], [7.585, 8.42, 23.114], [2.334, 5.833, 22.018], [0.585, 8.421, 23.116], [0.585, 3.169, 23.116], [7.585, 6.946, 21.726], [3.882, 0.809, 17.777], [0.584, 9.671, 21.531], [4.196, 9.748, 12.797], [0.586, 1.698, 21.726], [5.836, 7.275, 23.54], [0.585, 4.421, 21.533], [7.712, 3.72, 19.465], [9.333, 9.714, 23.487], [2.049, 3.185, 19.318], [2.218, 2.052, 15.777], [5.87, 3.106, 20.01], [9.334, 2.022, 23.54], [9.491, 0.454, 19.921], [4.085, 8.419, 23.117], [7.584, 1.697, 21.726], [3.963, 9.966, 19.368], [5.834, 5.833, 22.018], [3.014, 2.428, 13.245], [2.185, 0.366, 19.947], [0.442, 4.741, 17.227], [7.817, 2.303, 13.747], [2.334, 7.273, 23.542], [6.767, 7.982, 15.168], [5.834, 0.584, 22.015], [9.335, 7.273, 23.541], [3.633, 4.244, 15.115], [2.435, 5.613, 19.813], [4.083, 4.419, 21.535], [8.733, 6.891, 18.381], [7.584, 9.67, 21.53], [2.88, 5.909, 14.445], [4.083, 9.669, 21.533], [1.28, 9.795, 17.698], [2.332, 9.714, 23.49], [2.334, 0.584, 22.016], [0.585, 6.948, 21.727], [9.335, 0.585, 22.015], [5.834, 2.024, 23.541], [5.834, 4.465, 23.492], [4.45, 8.624, 17.97], [9.694, 3.152, 19.415], [7.584, 3.169, 23.116], [4.085, 1.697, 21.727], [9.245, 8.389, 19.689], [4.084, 6.946, 21.73], [7.582, 4.42, 21.533], [2.332, 4.464, 23.493], [5.577, 1.642, 16.928], [9.335, 5.834, 22.017], [7.828, 9.844, 19.321], [7.319, 8.277, 18.064], [0.335, 1.813, 17.393], [0.775, 8.932, 19.403], [4.114, 3.862, 19.496], [9.334, 4.463, 23.489], [2.664, 8.277, 19.654], [8.105, 9.092, 16.044], [5.835, 9.715, 23.489], [0.626, 4.783, 19.284], [5.095, 8.409, 16.012], [4.085, 3.169, 23.117], [2.354, 0.386, 16.646], [8.716, 10.451, 14.727], [4.818, 3.546, 17.597], [8.996, 1.664, 17.228], [3.903, 7.684, 14.382], [10.26, 5.588, 13.344], [0.189, 7.038, 12.022], [0.673, 6.578, 16.587], [9.235, 5.559, 19.908], [8.604, 0.386, 12.062], [1.274, 2.796, 12.925], [5.963, 4.899, 16.899], [5.075, 6.476, 16.742], [7.457, 5.182, 18.077], [4.749, 1.827, 15.198], [8.692, 10.39, 17.529], [0.601, 3.216, 16.101], [0.656, 1.711, 19.372], [0.845, 3.883, 14.407], [0.971, 6.484, 14.718]]}, "structure_after_r2SCAN": {"cell_angstrom": [10.5, 10.5, 29.0], "elements": "O O O O O Si O Si O O O O Si O Si O Si O Si O O O O Si O Si Si Si O Si O O O Si O Si Si O Si Si O O Si O O Si O Si O O O O O O O Si Si O O O O Si O O O O O O Si O O Si O O O O Hf O Hf Hf Hf Hf O O O O O O O Hf O O O O O O Hf O Hf Hf O O O O O O Hf O O O O Hf O Hf O O O Hf O Hf O O O O Hf O O O O O Hf Hf Hf O O Hf Hf O O Hf O Hf Hf Hf Ga O O Ga O Sc O Ga O O Ga Ga O O O O Ga Sc O O", "tags": "11101000101010011001111111101001000111111101001000110011101000000100001011211122222121222121112122121111212211212121222222112212221211111211211211111111111111111111", "positions_angstrom": [[5.61, 0.313, 10.844], [2.185, 7.968, 10.283], [8.83, 4.75, 14.021], [7.817, 4.798, 8.224], [0.73, 4.299, 11.975], [1.522, 1.25, 6.473], [5.402, 3.393, 7.967], [4.64, 0.647, 6.604], [6.366, 8.384, 11.726], [2.52, 8.545, 5.653], [4.224, 4.405, 10.053], [1.077, 5.396, 6.954], [5.007, 10.214, 9.458], [9.558, 6.74, 8.185], [8.636, 4.002, 7.068], [9.667, 1.11, 9.822], [8.322, 3.372, 14.62], [3.071, 0.876, 6.359], [10.462, 2.067, 8.826], [9.531, 2.698, 15.562], [2.016, 5.501, 10.079], [7.434, 6.698, 9.915], [6.62, -0.008, 13.336], [0.71, 4.583, 10.38], [0.417, 1.472, 12.277], [1.162, 8.312, 11.532], [5.771, 9.845, 12.146], [1.106, 8.886, 6.37], [9.654, 7.316, 16.391], [4.436, 5.568, 5.972], [0.708, 10.421, 5.91], [0.817, 3.112, 9.758], [4.964, 9.688, 5.971], [10.241, 6.297, 6.766], [1.336, 2.779, 5.868], [8.118, 0.579, 13.395], [3.521, 5.685, 10.805], [2.819, 6.279, 16.602], [3.729, 2.515, 14.547], [3.292, 8.949, 13.759], [4.684, 6.815, 10.473], [9.696, 5.14, 10.137], [2.011, 4.146, 6.5], [1.951, 8.718, 12.935], [1.316, 8.785, 7.997], [4.153, 4.334, 8.452], [3.29, 9.639, 15.246], [5.995, 3.208, 6.443], [0.04, 7.7, 5.988], [4.352, 5.691, 7.593], [0.412, 9.637, 11.0], [5.271, 5.486, 19.146], [7.597, 3.036, 6.337], [9.241, 5.176, 6.098], [3.39, 10.024, 9.647], [10.124, 0.504, 11.282], [6.121, 7.605, 10.306], [9.753, 3.099, 7.809], [7.003, 3.474, 15.58], [5.626, 4.54, 5.578], [3.855, 8.33, 7.892], [4.02, 8.399, 6.262], [4.667, 7.1, 5.526], [5.421, 1.825, 5.839], [1.115, 1.322, 8.018], [5.896, 8.838, 9.253], [2.792, 3.655, 7.853], [5.012, 0.698, 8.189], [2.661, 8.774, 8.914], [3.067, 4.83, 5.458], [3.265, 5.616, 12.403], [8.626, 5.834, 9.154], [0.756, 6.825, 18.366], [6.214, -0.134, 19.625], [2.692, 1.831, 23.358], [6.47, 10.037, 16.307], [3.878, 6.646, 18.267], [7.764, 1.992, 17.815], [7.942, 8.229, 22.931], [2.69, 5.643, 21.836], [0.942, 8.23, 22.934], [0.942, 2.979, 22.933], [7.942, 6.756, 21.543], [4.188, 0.682, 17.609], [0.941, 9.481, 21.349], [4.304, 9.682, 12.782], [0.942, 1.508, 21.544], [6.193, 7.084, 23.357], [0.942, 4.23, 21.351], [8.069, 3.511, 19.267], [9.69, 9.523, 23.305], [2.374, 3.007, 19.102], [2.512, 1.973, 15.602], [6.22, 2.924, 19.807], [9.691, 1.831, 23.357], [9.871, 0.245, 19.745], [4.442, 8.229, 22.934], [7.941, 1.506, 21.543], [4.293, 9.797, 19.165], [6.191, 5.642, 21.835], [3.187, 2.292, 13.052], [2.563, 0.227, 19.794], [0.658, 4.6, 17.079], [8.031, 2.187, 13.552], [2.691, 7.082, 23.36], [7.031, 7.827, 14.969], [6.191, 0.393, 21.833], [9.692, 7.082, 23.359], [4.035, 4.078, 14.87], [2.756, 5.434, 19.649], [4.44, 4.229, 21.352], [9.014, 6.721, 18.229], [7.941, 9.48, 21.348], [3.046, 5.696, 14.387], [4.44, 9.479, 21.35], [1.555, 9.737, 17.624], [2.689, 9.524, 23.308], [2.691, 0.394, 21.834], [0.942, 6.757, 21.544], [9.692, 0.394, 21.832], [6.192, 1.833, 23.358], [6.191, 4.274, 23.31], [4.733, 8.44, 17.77], [10.055, 2.956, 19.277], [7.942, 2.978, 22.934], [4.442, 1.507, 21.544], [9.54, 8.206, 19.532], [4.441, 6.755, 21.547], [7.939, 4.23, 21.35], [2.689, 4.274, 23.31], [5.878, 1.485, 16.691], [9.692, 5.643, 21.835], [8.158, 9.678, 19.142], [7.594, 8.111, 17.927], [0.643, 1.673, 17.178], [1.072, 8.763, 19.263], [4.447, 3.657, 19.317], [9.691, 4.272, 23.307], [2.977, 8.113, 19.473], [8.342, 8.929, 15.898], [6.192, 9.524, 23.307], [0.956, 4.584, 19.118], [5.353, 8.213, 15.811], [4.442, 2.978, 22.935], [2.601, 0.323, 16.522], [8.893, 10.378, 14.643], [5.113, 3.358, 17.409], [9.319, 1.446, 16.938], [4.04, 7.537, 14.278], [10.44, 5.644, 13.285], [0.203, 7.105, 11.959], [0.928, 6.447, 16.467], [9.572, 5.373, 19.73], [8.726, 0.138, 11.984], [1.475, 2.813, 12.795], [6.252, 4.717, 16.74], [5.37, 6.295, 16.541], [7.758, 4.994, 17.912], [4.998, 1.627, 14.982], [9.04, 10.194, 17.364], [0.91, 3.122, 15.928], [0.997, 1.495, 19.157], [1.312, 3.993, 14.328], [1.178, 6.521, 14.629]]}, "run_times": ["melt and quench of 2 cells with the learned potential PET-MAD, 64 runs (164 atoms): 2,055 to 5,384 s each on 4 vCPUs (AMD EPYC, Intel Xeon).", "r²SCAN relaxation, 128 runs (164 atoms): 103 to 858 s each on 16 vCPUs (AMD EPYC, Intel Xeon).", "HSE06 single point, 4 runs (164 atoms): 388 to 704 s each on 16 vCPUs (AMD EPYC, Intel Xeon)."]}